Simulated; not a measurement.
{"formula": "Ti5NbO12", "space_group": "C2/m", "property": "magnetic ground state among collinear orders", "method": {"name": "r²SCAN+U (U = 1.4 eV on Ti)", "program": "dft", "known_error": "On oxides and halides with a U in our tests, it told rightly whether a magnet has a net moment or is an antiferromagnet in 158 of 184, missed measured ordered moments by 0.3 μB on average, and gave an order to 10 of 11 that really have none. Its competing phases and elements may have used one too. Put on one zero, their energies agreed within 0.13 meV per atom in nine of ten, but about one magnetic run in fifty ended in another state."}, "notes": ["The moments are spins alone, and a site's is that within a sphere whose radius is about 0.4 of its atom's shortest bond.", "A label such as Ti1 counts that element's sites, in the structure's order.", "The polarisation is averaged over about 0.1 eV."], "caution": "Some of these results are doubtful; see the notes after them.", "structure": {"cell": {"a": 8.862, "b": 6.575, "c": 7.19, "beta": 112.95}, "sites": [["Ti", "2a", 0, 0, 0], ["Ti", "4i", 0.3374, 0, 0.3284], ["Ti", "4i", 0.3376, 0, 0.8375], ["Nb", "2c", 0, 0, 0.5], ["O", "4g", 0, 0.3057, 0], ["O", "4i", 0.102, 0, 0.2952], ["O", "4i", 0.2306, 0, 0.0346], ["O", "4i", 0.434, 0, 0.6285], ["O", "8j", 0.168, 0.196, 0.6678]], "relaxed_in": "r²SCAN+U (U = 1.4 eV on Ti)", "starting_structure": "a calculated one from the Materials Project"}, "values": {"magnetic_order": "ferromagnetic", "kind_of_order_is_decided_in_this_method": true, "net_moment_μB_per_formula_unit": 1.0, "magnetisation_T": 0.06, "site_moments_μB": {"Ti1": 0.13, "Ti2": 0.16, "Ti3": 0.12, "Nb": 0.1}, "spin_polarisation_at_fermi_level_percent": 94, "list_of_orders": [{"order": "parallel spins", "energy_meV_per_magnetic_atom": 0}, {"order": "no moments", "energy_meV_per_magnetic_atom": 8.7}]}, "ground_state": {"method": "r²SCAN+U", "program": "dft", "energy_above_hull_meV_per_atom": 13}, "notes_on_the_results": {"notes": ["By their coarse meshes of k-points, the list's energies can be several meV off.", "This is the lowest state found from 11 collinear starts. The list's distances and energies, per Ti or Nb atom, are from rougher runs with fewer k-points, on the structure relaxed from parallel spins. With the two compared states relaxed and with the full k-points, the best other state lies 7.2 meV per Ti or Nb atom higher.", "The electrons with a U may settle in several states, and this is the lowest that a search found in this cell.", "The ground state's Fermi level lies about 0.3 eV above a gap of about 2.3 eV, with 1 electron between them for every 18 atoms. The minority spin has a gap of 2.65 eV, with the Fermi level within 0.05 eV of its upper edge.", "The crystal comes out as a metal with its U, which suits insulators: a U favours moments, and an order of charges or orbitals that would open a gap can be missed."]}}